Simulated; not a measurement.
{"formula": "Ge2SiSe6", "space_group": "C2/c", "property": "point defect", "of": {"defect": "Se vacancy", "site": ["Se", "8f", 0.0974, 0.4013, 0.5819]}, "method": {"name": "r²SCAN+rVV10 supercell at one k-point, searched from several starting structures in PBEsol, corrected for its size, and set against HSE06's band edges", "program": "VASP 6.6.1, with our DFT code for the band edges and the permittivity, and pydefect 0.10.1 for the correction", "known_error": "Seven anion vacancies' levels were 0.6 eV from measured ones on average; formation energies were 0.5 eV off for Schottky and Frenkel pairs, nearly all in halides, and a like calculation of neutral oxygen vacancies was 0.8 eV off."}, "notes": ["Only the nearest neighbours are listed, so longer bonds may be left out.", "The remaining notes are on the crystal's structure and ground state.", "The gap in r²SCAN+rVV10 is typically 20 to 30% too narrow, by our tests."], "caution": "Some of these results are doubtful; see the notes after them.", "values": {"stable_charges": null, "transition_levels": null, "formation_energy_with_fermi_level_at_valence_band_top_eV": null, "formation_energy_with_fermi_level_in_mid_gap_eV": null}, "structure": {"cell": {"a": 13.059, "b": 13.3, "c": 6.125, "beta": 115.54}, "sites": [["Ge", "8f", 0.2129, 0.0855, 0.3694], ["Si", "4e", 0, 0.301, 0.25], ["Se", "8f", 0.0974, 0.4013, 0.5819], ["Se", "8f", 0.1134, 0.2216, 0.1092], ["Se", "8f", 0.1529, 0.0737, 0.6799]], "relaxed_in": "r²SCAN+rVV10", "starting_structure": "a calculated one from the Alexandria database"}, "ground_state": {"method": "r²SCAN+rVV10", "program": "our DFT code", "energy_above_hull_meV_per_atom": 51, "magnetic_order": "none"}, "notes_on_the_results": {"notes": ["Charges from +2 to 0 were calculated, in a supercell of 54 atoms whose images lie 11.8 Å apart. There, at one mean-value k-point, away from Γ, VASP relaxed eight defect structures with PBEsol, and then, with r²SCAN+rVV10, the best at each charge that the defect held. A relaxation stops, often at its first step in the second functional, once it is predicted to gain under 4 meV more in the first or 8 meV in the second, and that gain is counted. One that runs out of steps may have up to 50 meV left. The size correction (after Kumagai and Oba) uses a static permittivity of 8.1 to 11.2 by axis. Of three sites it is on the one that is lowest at a charge of +2, by 0.15 and 1.06 eV in PBEsol. Its other charges were started only there, and on another site its levels may differ.", "The band edges are HSE06's, by our DFT code, 2.0 eV apart. Aligned by the mean electrostatic potential, HSE06's valence-band top lies 0.32 eV below r²SCAN+rVV10's, and its conduction-band bottom 0.27 eV above r²SCAN+rVV10's, whose gap is 1.39 eV with the supercell's settings. Unless it is said below, a deep level stays put while those edges move, so its depth changes by that edge's shift.", "The defect's levels aren't settled, since at a charge of 0 the whole cell rearranged. Started from the same rearrangement, the perfect supercell falls by 0.74 eV in PBEsol, so at the search's rough settings the crystal itself isn't stable.", "The study goes on without counting those runs of the defect, so none of the numbers below is settled. That leaves no calculated state at a charge of 0, though one there may be stable. It may lie far lower, so any formation energy below may be far too high, and any charge beyond those that were calculated is a guess. As the Fermi level rises through the gap, the defect's charge goes from +2 to +1, then 0. (+2/+1) lies 0.79 eV above the valence-band top and 1.20 eV below the conduction-band bottom. (+1/0) isn't settled: at a charge of 0, a state that holds its electron may be missing. It isn't known whether the defect can turn negative.", "At a charge of +2, one Ge atom nearby moves 1.5 Å away from the site, and then has 4 Se at 2.35 to 2.74 Å. At a charge of +1, with one unpaired electron and 45% of the atoms' spin on one Ge and one Se, one Ge atom nearby moves 1.5 Å away from the site, and then has 4 Se at 2.35 to 2.74 Å.", "Formation energy, not settled: 1.68 eV with the Fermi level in mid-gap (−0.10 eV at the valence-band top and 2.60 eV or less at the conduction-band bottom), under the conditions of growth that favour the defect most, with a chemical potential, counted from the element at 0 K, of −0.42 eV for Se, in equilibrium with solid GeSe₂ from the Materials Project and solid GeSe from Alexandria. Under the conditions that favour it least, it costs 0.42 eV more. Where the energy is below zero, the defect would form until it had moved the Fermi level. These energies put the crystal 51 meV per atom above its competing phases of other formulas, so it is taken as level with them, which narrows the chemical potentials' range or fixes them.", "At a charge of +2 the defect can capture an electron from the conduction-band bottom, which frees 1.20 eV. Its luminescence isn't settled, since its levels aren't, so these numbers are only for information. The atoms then move, by 6.2 amu^½ Å in mass-weighted distance, and give 0.36 eV to phonons, so the emission peaks at 0.84 eV. By the forces that set off that motion, the phonons' mean energy is 18 meV, and so the Huang–Rhys factor is 20. That makes the band 0.19 eV wide at half its height in the cold, and 0.33 eV at 300 K. The two states' parabolas cross 0.49 eV up, which is the classical barrier to capture without light. Any error in HSE06's gap passes into these energies.", "At a charge of 0 at least one starting structure didn't settle, or rearranged the whole cell, and is left out.", "These further numbers aren't settled. A state at a charge of 0 isn't counted, since the whole cell rearranged. If it is counted, then by r²SCAN+rVV10's own states, at +2, +1 and 0, the metastable (+1/0) lies 0.38 eV above the valence-band top, and (+2/0) lies 0.58 eV above the valence-band top. A rearranged cell's energy may include the 0.74 eV that the perfect supercell gains too. The formation energy in mid-gap is then 1.07 eV, under the conditions of growth that favour the defect most."]}, "run_times": {"this_property": ["Our DFT code, r²SCAN single point (18 atoms, 24 k-points): 14 s on 4 vCPUs (AMD EPYC).", "Our DFT code, r²SCAN single point (18 atoms, 90 k-points): 16 s on 16 vCPUs (AMD EPYC).", "Our DFT code, r²SCAN single point with band energies, 2 runs (18 atoms, 24 k-points): 13 s (bands at 32 k-points) and 14 s (bands at 69 k-points) on 16 vCPUs (AMD EPYC).", "Our DFT code, r²SCAN single point with band energies (18 atoms, 24 k-points, bands at 10 k-points): 27 s on 4 vCPUs (AMD EPYC).", "Our DFT code, HSE06 single point with band energies (18 atoms, 36 k-points, bands at 3 k-points): 3.3 min on 32 vCPUs (AMD EPYC).", "Our DFT code, r²SCAN single point with band energies (18 atoms, 45 k-points, bands at 4 k-points): 27 s on 4 vCPUs (AMD EPYC).", "Our DFT code, r²SCAN DFPT Γ-point phonons, permittivity and Born charges with their ground state (18 atoms, 45 k-points, further k-points of its own for the field's response): 2.1 min on 16 vCPUs (AMD EPYC).", "pydefect, finite-size charge corrections, 9 runs: 2 to 3 s each on 4 vCPUs (AMD EPYC), summing to 23 s.", "Its runs, timed or not, include those on the perfect crystal, and any on an element, but not those behind its hull of competing phases."]}}